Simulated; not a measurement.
{"formula": "AgBiCr2O8", "space_group": "I-4", "property": "point defect", "of": {"defect": "N on O's site", "site": ["O", "8g", 0.1295, 0.7435, 0.8259]}, "method": {"name": "HSE06 supercell at one k-point, with the atoms held where r²SCAN left them after a search in PBEsol, and corrected for its size", "program": "VASP 6.6.1, with our DFT code for the band gap and the permittivities, and pydefect 0.10.1 for the correction"}, "notes": ["Only the nearest neighbours are listed, so longer bonds may be left out.", "In such a compound of Bi and Cr, HSE06's gap may be too wide as well as too narrow, and the levels' depths err with it.", "The remaining notes are on the crystal's structure and ground state.", "The gap in r²SCAN is typically 20 to 30% too narrow, by our tests.", "With spin–orbit coupling a gap in r²SCAN is usually too narrow, so it needn't be nearer the real one than the gap without."], "caution": "Some of these results are doubtful; see the notes after them.", "structure": {"cell": {"a": 5.069, "c": 11.626}, "sites": [["Ag", "2a", 0, 0, 0], ["Bi", "2c", 0, 0.5, 0.25], ["Cr", "2b", 0, 0, 0.5], ["Cr", "2d", 0, 0.5, 0.75], ["O", "8g", 0.1232, 0.2398, 0.4201], ["O", "8g", 0.1295, 0.7435, 0.8259]], "relaxed_in": "r²SCAN", "starting_structure": "a measured one from the Crystallography Open Database"}, "values": {"host_band_gap_eV": 2.54, "stable_charges": null, "transition_levels": [{"charges": "+3/+2", "above_valence_band_eV": 0.7, "below_conduction_band_eV": 1.85}, {"charges": "+2/-1", "above_valence_band_eV": null, "below_conduction_band_eV": null}]}, "ground_state": {"method": "r²SCAN", "program": "our DFT code", "energy_above_hull_meV_per_atom": 0, "magnetic_order": "none"}, "notes_on_the_results": {"notes": ["By its imaginary polar vibration the perfect crystal would distort at 0 K, and these numbers are for the undistorted form.", "Charges from +3 to −1 were calculated, in a supercell of 60 atoms whose images lie 9.9 Å apart. There, at one mean-value k-point, away from Γ, VASP relaxed 19 defect structures with PBEsol, and then, with r²SCAN, the best at each charge that the defect held. A relaxation stops, often at its first step in the second functional, once it is predicted to gain under 4 meV more in the first or 8 meV in the second, and that gain is counted. One that runs out of steps may have up to 50 meV left. The size correction (after Kumagai and Oba) uses a static permittivity taken as 139 to over 200 by axis. In our DFT code's perturbation theory with r²SCAN a polar vibration is imaginary, at 24i cm⁻¹, so the crystal has no static permittivity of its own, and that vibration is taken as real and very soft. Of two sites it is on the one that is lowest at a charge of −1, by 0.11 eV in PBEsol. Its other charges were started only there, and on another site its levels may differ.", "VASP then ran HSE06 on six of the defect's structures and on the perfect cell, with the atoms held. Those are the states that were stable in r²SCAN or might become so, and the hybrid hasn't tested any other charge. The valence-band top is the perfect cell's highest level, moved by r²SCAN's step from its k-point to the true top, and the gap of 2.5 eV is HSE06's by our DFT code. These values leave out spin–orbit coupling, which narrows the ground state's gap by 0.21 eV.", "The study in r²SCAN has these doubts. The closed shell at a charge of +1 came out unstable beside a stable open one, from whose structure it wasn't started. So a lower form or spin of it may have been missed, and its energy and levels aren't settled. That charge may be the lowest in mid-gap, so the energy there isn't settled. The hybrid ran only on its structures, so a level beside a charge of +1 isn't settled here either.", "As the Fermi level rises through the gap, the defect's charge seems to go from +3 to +2, then −1. (+3/+2) lies 0.70 eV above the valence-band top and 1.85 eV below the conduction-band bottom. (+2/−1) isn't settled, and came out 1.55 eV above the valence-band top and 1.00 eV below the conduction-band bottom. It takes more than one electron at once, but there the charge +1 lies 0.03 eV higher and 0 lies 0.10 eV higher, so near that a negative U isn't shown.", "Counting from the valence-band top, the study from r²SCAN's energies, in the same gap, has (+3/+2) at 0.94 eV; (+2/−1) at 1.44 eV. Not all of that study's levels are settled.", "At a charge of −1, it has 1 Cr at 1.63 Å, where O had 1 Cr at 1.65 Å. At a charge of +2, with one unpaired electron and 66% of the atoms' spin on one N and one O, it has 1 O at 1.30 Å and 1 Cr at 1.81 Å, where O had 1 Cr at 1.65 Å, and lies 1.4 Å off the site, and one Cr atom has moved 0.8 Å away from the defect's site. At a charge of +3, it has 1 O at 1.25 Å, where O had 1 Cr at 1.65 Å (of which 1 Cr is now 1.87 Å away), and lies 1.5 Å off the site, and one Cr atom has moved 0.9 Å away from the defect's site.", "At a charge of 0, HSE06 leaves a force of 1.8 eV/Å, net of any in the perfect cell, on an atom of a localised state that misses being stable by 0.10 eV, so that state might gain up to some tenths of an eV by relaxing."], "on_the_method": {"known_error": "Only two deep acceptors' levels were checked, which were 0.06 and 0.13 eV deeper than measured."}}, "run_times": {"this_property": ["Our DFT code, r²SCAN single point (12 atoms, 75 k-points): 8 s on 4 vCPUs (Intel Xeon).", "Our DFT code, HSE06 single point with band energies (12 atoms, 75 k-points, bands at 5 k-points): 2.1 min on 16 vCPUs (Intel Xeon).", "Our DFT code, r²SCAN single point with band energies (12 atoms, 128 k-points, bands at 4 k-points): 11 s on 4 vCPUs (Intel Xeon).", "Our DFT code, r²SCAN DFPT Γ-point phonons, permittivity and Born charges with their ground state (12 atoms, 128 k-points, further k-points of its own for the field's response): 30 s on 16 vCPUs (AMD EPYC).", "Our DFT code, r²SCAN DFPT Γ-point phonons with their ground state (12 atoms, 432 k-points): 62 s on 16 vCPUs (AMD EPYC).", "pydefect, finite-size charge corrections, 27 runs: 2 to 4 s each on 4 vCPUs, summing to 69 s.", "Its runs, timed or not, include those on the perfect crystal, and the semilocal search for the defect's structures."]}}